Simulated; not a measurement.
{"formula": "AgF", "space_group": "Fm-3m", "property": "the electronic and static permittivities, Born charges and optical vibrations at Γ", "method": {"name": "the dielectric response, starting from the crystal as relaxed in r²SCAN0", "program": "our DFT code", "run_in": "r²SCAN0", "as_run": ["Our DFT code calculated the response to a field and the vibrations at Γ by perturbation theory in r²SCAN0, for the relaxed crystal."], "by_quantity": ["birefringence: r²SCAN0, of the electrons alone, at long wavelengths; in size", "refractive index: r²SCAN0, of the electrons alone, at long wavelengths"], "in_general": "Perturbation theory gives the electronic permittivity and, except in most magnets, the Born charges. Where it can't take the ground state's functional, another stands in. Harmonic vibrations give the ions' part. Against measurements, r²SCAN's electronic permittivity was typically 5% off (HSE06's 2%), at worst 31% high or 66% low, and the top frequency 3%. Across 120 crystals, r²SCAN's static permittivity was typically 4% off below 20, and 21% above. Our DFT code gives the electrons' response and force constants. A repeat uses VASP. Our own scripts take slopes where runs give only forces or Berry phases, impose symmetry and sum rules, find the modes, and apply Gonze and Lee's formulas."}, "notes": ["Our DFT code calculated the response to a field and the vibrations at Γ by perturbation theory in r²SCAN0, for the relaxed crystal."], "values": {"electronic_permittivity": 3.14, "static_permittivity": 8.8, "refractive_index": 1.771, "birefringence": 0, "lowest_optical_vibration_at_Γ_in_cm⁻¹": 187, "highest_vibration_at_Γ_without_the_longitudinal_shift_in_cm⁻¹": 187, "highest_vibration_at_Γ_with_the_longitudinal_shift_in_cm⁻¹": 314}, "structure": {"cell": {"a": 4.921}, "sites": [["Ag", "4a", 0, 0, 0], ["F", "4b", 0.5, 0.5, 0.5]], "relaxed_in": "r²SCAN0", "starting_structure": "a measured one from the Crystallography Open Database"}, "notes_on_the_results": {"notes": ["Electronic permittivity ε∞, with the ions held: 3.14. Well below the gap and above the vibrations, the mean gives a refractive index of 1.771.", "Born charges in e, as means over directions: Ag +1.39, F −1.39.", "Static permittivity, with the ions free and the cell held: 8.80. The ions' part comes from the vibration at 187 cm⁻¹, whose kinetic energy is 85% F and 15% Ag.", "Optical vibrations at Γ, without the longitudinal shift, in cm⁻¹: 187* (×3). Those marked * are infrared-active. With the field that a long polar wave brings, the highest frequency in any direction is 314 cm⁻¹."]}, "run_times": {"this_calculation": ["Our DFT code, r²SCAN0 DFPT Γ-point phonons with their ground state (2 atoms, 11×11×11 k-mesh): 2.0 min on 16 vCPUs (Intel Xeon).", "Our DFT code, r²SCAN0 single point (2 atoms, 7×7×7 k-mesh): 9 s on 16 vCPUs (Intel Xeon).", "Our DFT code, r²SCAN0 DFPT permittivity and Born charges with their ground state (2 atoms, 7×7×7 k-mesh): 35 s on 16 vCPUs (Intel Xeon).", "Together these used 45 vCPU-minutes."]}}